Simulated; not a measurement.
{"formula": "BiI", "space_group": "C2/m", "property": "electronic permittivity and Born charges", "method": {"name": "HSE06 perturbation theory, with the ions held, on the structure from r²SCAN+rVV10", "program": "dft", "known_error": "In our tests of HSE06 on 19 crystals without moments, the electronic permittivity was typically 2% from the measured one, and at worst 35% too low."}, "notes": ["Those differ slightly, which adds to the error of any difference between the runs, and can by itself fail a check.", "The structure's stability wasn't tested in HSE06.", "The remaining notes are on the crystal's structure and ground state.", "Without spin–orbit coupling, the gap in r²SCAN+rVV10 of a compound of Pb, Bi or Po can be far wider than the real one, as it is in PbTe and Bi₂Te₃.", "With spin–orbit coupling a gap in r²SCAN+rVV10 is usually too narrow, so it needn't be nearer the real one than the gap without."], "caution": "Some of these results are doubtful; see the notes after them.", "structure": {"cell": {"a": 14.805, "b": 4.363, "c": 10.571, "beta": 108.4}, "sites": [["Bi", "4i", 0.1772, 0, 0.4898], ["Bi", "4i", 0.2065, 0, 0.7896], ["I", "4i", 0.1354, 0, 0.1192], ["I", "4i", 0.4511, 0, 0.2739]], "relaxed_in": "r²SCAN+rVV10", "starting_structure": "a measured one from the Crystallography Open Database"}, "values": {"electronic_permittivity": null, "refractive_index": null, "principal_refractive_indices": null, "birefringence": null, "reflectance_below_the_gap": null, "electronic_polarisability_Å3_per_formula_unit": null, "electronic_permittivity_tensor": null, "born_charges_e": null}, "ground_state": {"method": "r²SCAN+rVV10", "program": "dft", "energy_above_hull_meV_per_atom": 12, "magnetic_order": "none"}, "notes_on_the_results": {"notes": ["The numbers that follow are only as calculated, and are too unsure to count as results. The response to a field didn't converge with the k-points of our usual mesh, and no finer one was run.", "Electronic permittivity ε∞, with the ions held: 9.98 along b, and from 6.56 to 7.33 in the plane of a and c, with a mean of 7.96. Well below the gap and above the vibrations, the mean gives a refractive index of 2.821, and the birefringence is 0.598.", "Born charges in e, as means over directions: Bi1 +0.46, Bi2 +3.23 (principal values +1.29, +2.74 and +5.66), I1 −1.87 (principal values −2.87, −1.55 and −1.20), I2 −1.82 (principal values −3.22, −1.84 and −0.41).", "Where the gap without exact exchange is narrow or closed, as it is here, HSE06's electronic permittivity can be far off.", "Spin–orbit coupling closes the gap in r²SCAN+rVV10, so these values, which leave it out, may be far off."]}, "run_times": {"this_property": ["HSE06 single point (8 atoms, 30 k-points): 17 s on 16 vCPUs (AMD EPYC).", "HSE06 DFPT permittivity and Born charges with their ground state (8 atoms, 30 k-points): 7.9 min on 32 vCPUs (AMD EPYC).", "r²SCAN DFPT permittivity and Born charges with their ground state (8 atoms, 30 k-points): 69 s on 16 vCPUs (AMD EPYC).", "r²SCAN DFPT permittivity and Born charges with their ground state (8 atoms, 80 k-points, 360-point k-mesh for the density and further k-points of its own for the field's response): 89 s on 16 vCPUs (AMD EPYC).", "Together these used 5.0 vCPU-hours."]}}